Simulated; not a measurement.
{"formula": "La4Ag3In2", "space_group": "C2/m", "property": "relaxed structure and formation energy", "method": {"name": "r²SCAN", "program": "dft", "known_error": "On alloys and other crystals with few anions or none in our tests, it missed measured formation enthalpies by 0.05 eV per atom and volumes by 1.5% on average. Its competing phases and elements may have used any of our builds. Put on one zero, their energies agreed within 0.13 meV per atom in nine of ten, but about one magnetic run in fifty ended in another state."}, "notes": ["A learned potential took the relaxation's first steps, and DFT finished it. No distortion of lower symmetry was looked for, except any that an order of spins or orbitals brings, so the crystal may be unstable against one.", "The hull is built from a list of measured and predicted phases of these elements, in the same method. Most of those were relaxed by a learned potential and then loosely by DFT, which in a few left the potential's cell as it was.", "In our tests the cohesive energies of 22 transition metals missed by 0.4 eV per atom on average, and a compound carries its elements' errors in proportion.", "The states at the Fermi level are averaged over about 0.1 eV.", "A label such as La1 counts that element's sites, in the structure's order.", "The formation energy is relative to double hcp La, fcc Ag and tetragonal In.", "Our list of phases has no other structure of this formula, so none was compared."], "caution": "Some of these results are doubtful; see the notes after them.", "values": {"formation_energy_eV_per_atom": -0.416, "energy_above_hull_meV_per_atom": 41, "cohesive_energy_eV_per_atom": 3.65, "band_gap_eV": 0.0, "states_at_fermi_level_per_eV_per_atom": 0.61, "unenhanced_sommerfeld_coefficient_mJ_per_K2_per_mol_of_atoms": 1.45, "density_g_per_cm3": 7.4, "volume_Å3_per_atom": 27.66, "magnetic_order": "ferromagnetic", "kind_of_order_is_decided_in_this_method": false, "net_moment_μB_per_formula_unit": 0.91, "dimensions_of_bonding": 3, "is_polar": false, "nearest_neighbours_Å": {"Ag–Ag": 2.76, "La–Ag": 3.08, "Ag–In": 3.13}, "neighbours": {"La1": "6 Ag at 3.08 to 3.56 Å, 4 In (2 at 3.34, 1 at 3.42 and 1 at 3.55 Å) and 3 La (1 at 3.41 and 2 at 3.78 Å)", "La2": "4 Ag (1 at 3.14, 2 at 3.25 and 1 at 3.70 Å), 4 In (1 at 3.40, 2 at 3.51 and 1 at 3.86 Å) and 5 La (2 at 3.65, 2 at 3.78 and 1 at 3.97 Å)", "Ag1": "8 La (2 at 3.23, 4 at 3.25 and 2 at 3.70 Å)", "Ag2": "1 Ag at 2.76 Å, 6 La at 3.08 to 3.56 Å and 3 In (2 at 3.13 and 1 at 3.20 Å)", "In": "3 Ag (2 at 3.13 and 1 at 3.20 Å) and 8 La at 3.34 to 3.86 Å"}, "lowest_mixture_of_other_formulas": [{"formula": "La2Ag2In", "space_group": "Cmmm", "share_of_atoms": 0.694, "formation_energy_eV_per_atom": -0.447, "structure_is_by_analogy": true}, {"formula": "La5In3", "space_group": "I4/mcm", "share_of_atoms": 0.222, "formation_energy_eV_per_atom": -0.547, "structure_is_by_analogy": true}, {"formula": "LaAg2", "space_group": "Imma", "share_of_atoms": 0.083, "formation_energy_eV_per_atom": -0.3, "structure_is_from": "the Materials Project"}], "energy_above_that_mixture_meV_per_atom": 41}, "structure": {"cell": {"a": 10.675, "b": 5.149, "c": 9.436, "beta": 106.27}, "sites": [["La", "4i", 0.0669, 0, 0.3556], ["La", "4i", 0.3606, 0, 0.1019], ["Ag", "2a", 0, 0, 0], ["Ag", "4i", 0.3668, 0, 0.4369], ["In", "4i", 0.2661, 0, 0.7265]], "relaxed_in": "r²SCAN", "before_relaxation": {"source": "a calculated one from the Alexandria database", "space_group": "C2/m", "cell": {"a": 10.658, "b": 5.146, "c": 9.507, "beta": 106.78}, "sites": [["La", "4i", 0.0615, 0, 0.3547], ["La", "4i", 0.3572, 0, 0.1013], ["Ag", "2a", 0, 0, 0], ["Ag", "4i", 0.3644, 0, 0.4365], ["In", "4i", 0.2716, 0, 0.7283]]}}, "notes_on_the_results": {"notes": ["The magnetic order is undecided, since the lowest states are too close to rank with confidence. DFT often gives a metal weak moments that the real one lacks, so this one's may not be real."]}, "run_times": {"relaxation_and_ground_state": ["The learned potential PET-MAD, first guess at the structure, which DFT may not use (9 atoms): 12 s on 4 vCPUs (AMD EPYC).", "r²SCAN single point, 2 runs (9 atoms): 17 s (192 k-points, light settings) and 18 s (50 k-points, spin-polarised) on 4 vCPUs (AMD EPYC).", "r²SCAN single point, 17 runs (spin-polarised): from 11 s (9 atoms, 192 k-points, light settings) to 1.8 min (18 atoms, 96 k-points, light settings) on 16 vCPUs (AMD EPYC), summing to 12 min.", "r²SCAN relaxation (9 atoms, 192 k-points, spin-polarised, 7 steps): 48 s on 16 vCPUs (AMD EPYC).", "r²SCAN single point with band energies (9 atoms, 384 k-points, bands at 283 k-points, spin-polarised): 46 s on 16 vCPUs (AMD EPYC).", "Together these used 3.7 vCPU-hours."]}}